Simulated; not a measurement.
{"formula": "In4Ti3Br12", "space_group": "Cm", "property": "a calculation that gave no result", "of": {"calculation": "the dielectric response"}, "method": {"name": "the dielectric response, for the crystal as relaxed in r²SCAN+U+rVV10 (U = 1.4 eV on Ti)", "program": "dft"}, "notes": ["Perturbation theory here doesn't take r²SCAN+U+rVV10 with spin. So this calculation moves atoms for the vibrations and the Born charges, and takes the electronic permittivity from HSE06, or failing that from PBEsol. It also repeats the whole in PBEsol, for comparison.", "The remaining notes are on the crystal's structure and ground state.", "In our tests on five chlorides and bromides, the gap in r²SCAN with a U was up to 1.5 eV too narrow.", "r²SCAN+U+rVV10 can choose the wrong magnetic order, or give one to a crystal that really has none.", "With a U, an order of the d orbitals can distort a crystal far more than it really does."], "caution": "The crystal's structure or ground state is in some doubt; see the notes after the results.", "structure": {"cell": {"a": 12.755, "b": 7.373, "c": 13.015, "beta": 107.67}, "sites": [["In", "2a", 0, 0, 0], ["In", "2a", 0.1678, 0, 0.592], ["In", "2a", 0.3661, 0, 0.2168], ["In", "2a", 0.5978, 0, 0.8242], ["Ti", "2a", 0.6683, 0, 0.1543], ["Ti", "2a", 0.7545, 0, 0.4025], ["Ti", "2a", 0.8483, 0, 0.6638], ["Br", "2a", 0.0516, 0, 0.7786], ["Br", "2a", 0.4691, 0, 0.0314], ["Br", "2a", 0.6409, 0, 0.5419], ["Br", "2a", 0.8754, 0, 0.2713], ["Br", "4b", 0.128, 0.2511, 0.2809], ["Br", "4b", 0.2121, 0.2516, 0.0292], ["Br", "4b", 0.3056, 0.252, 0.7807], ["Br", "4b", 0.3851, 0.2557, 0.5334]], "relaxed_in": "r²SCAN+U+rVV10 (U = 1.4 eV on Ti)", "starting_structure": "a calculated one from the Materials Cloud three-dimensional crystals database, as copied in the data set Massive Atomic Diversity"}, "ground_state": {"method": "r²SCAN+U+rVV10", "program": "dft", "energy_above_hull_meV_per_atom": 3, "magnetic_order": "antiferromagnetic", "kind_of_order_is_decided_in_this_method": false}, "notes_on_the_results": {"notes": ["The electrons, or their response, did not reach self-consistency.", "The remaining notes are on the crystal's structure and ground state.", "The crystal's relaxation began in space group R-3m with 19 atoms in the primitive cell, and didn't keep that symmetry.", "The magnetic order is undecided, since the lowest states are too close to rank with confidence.", "The gap depends on the order: in r²SCAN+U+rVV10 and on the same k-points, another state, with a net moment of 2.0 μB per formula unit, has a gap that is 0.12 eV narrower."]}, "run_times": {"this_calculation": ["r²SCAN+U+rVV10 finite-difference Γ-point phonons with their ground state, with its SCF unconverged, 2 runs (38 atoms, 24 k-points, spin-polarised): 39 min to 12 h each on 16 vCPUs (AMD EPYC)."]}}